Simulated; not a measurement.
{"formula": "Y3Cu2Ge4", "space_group": "C2/m", "property": "plasma frequency and Fermi velocity", "method": {"name": "r²SCAN", "program": "The DFT code and BoltzTraP2 26.3.1", "known_error": "In our tests on 28 metals, its plasma frequencies missed the measured ones by 13% in the median and were mostly too high, most of all in the magnets Fe and FeSn, at 1.7 and 2.6 times the measured."}, "notes": ["BoltzTraP2 interpolated the bands from 353 irreducible k-points. The sums over the Fermi surface are at 300 K, without spin–orbit coupling. The plasma frequency is Drude's, unscreened. All electrons are taken to have one mean free path λ, which isn't calculated. Correlations that make electrons heavier are left out."], "values": {"plasma_frequency_eV": 3.09, "rms_fermi_velocity_1e5_m_per_s": 4.29, "resistivity_times_mean_free_path_1e-16_ohm_m2": 25.1, "lowest_plasma_frequency_eV": 2.2, "highest_plasma_frequency_eV": 3.71, "resistivity_times_mean_free_path_along_best_axis_1e-16_ohm_m2": 19.0, "resistivity_times_mean_free_path_along_worst_axis_1e-16_ohm_m2": 38.2}, "structure": {"cell": {"a": 10.743, "b": 4.151, "c": 8.118, "beta": 101.91}, "sites": [["Y", "2a", 0, 0, 0], ["Y", "4i", 0.3388, 0, 0.3321], ["Cu", "4i", 0.3892, 0, 0.7157], ["Ge", "4i", 0.0626, 0, 0.3859], ["Ge", "4i", 0.2872, 0, 0.9402]], "relaxed_in": "r²SCAN", "starting_structure": "a calculated one from the Alexandria database"}, "ground_state": {"method": "r²SCAN", "program": "dft", "energy_above_hull_meV_per_atom": 0, "magnetic_order": "none"}, "notes_on_the_results": {"notes": ["The plasma frequency is 3.71 eV along b, 3.17 at 6° from [10−1] and 2.20 at 10° from [101], with a root mean square of 3.09. On their own k-mesh, these sums have 0.39 states per eV and atom at the Fermi level.", "The resistivity times λ is 19.0 × 10⁻¹⁶ Ω m² along b, 24.5 at 8° from [10−1] and 38.2 at 9° from [101], with a harmonic mean of 25.1."]}, "run_times": {"this_property": ["r²SCAN single point with band energies, 3 runs (9 atoms, 240 k-points): from 13 s (bands at 134 k-points) to 20 s (bands at 353 k-points) on 16 vCPUs (AMD EPYC), summing to 51 s.", "BoltzTraP2, band interpolation and Boltzmann transport, 2 runs (9 atoms, 4 bands): 3 s (134 irreducible k-points) and 4 s (353 irreducible k-points) on 4 vCPUs (AMD EPYC).", "Together these used 14 vCPU-minutes."]}}